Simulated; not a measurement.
{"formula": "Y2CuAu3Ga4", "space_group": "P-4m2", "property": "relaxed structure and formation energy", "method": {"name": "r²SCAN", "program": "our DFT code", "known_error": "On alloys and other crystals with few anions or none in our tests, it missed measured formation enthalpies by 0.05 eV per atom and volumes by 1.5% on average. Its competing phases and elements may have used any of our builds. Put on one zero, their energies agreed within 0.13 meV per atom in nine of ten, but about one magnetic run in fifty ended in another state."}, "notes": ["A learned potential took the relaxation's first steps, and DFT finished it. No distortion of lower symmetry was looked for, except any that an order of spins or orbitals brings, so the crystal may be unstable against one.", "The values with spin–orbit coupling rest on a further run, with no atom moved. All the others leave it out. In our tests on six compounds, our DFT code and VASP differed by 0.01 eV per atom on average in the coupling's effect on the formation energy.", "The hull is built from a list of measured and predicted phases of these elements, in the same method. Most of those were relaxed by a learned potential and then loosely by DFT, which in a few left the potential's cell as it was.", "In our tests the cohesive energies of 22 transition metals missed by 0.4 eV per atom on average, and a compound carries its elements' errors in proportion.", "The states at the Fermi level are averaged over about 0.1 eV.", "A label such as Au1 counts that element's sites, in the structure's order.", "The formation energy is relative to hcp Y (ferromagnetic in r²SCAN, unlike the real metal; the moments lower that metal by about 40 meV per Y atom), fcc Cu, fcc Au and α-Ga.", "Our list of phases has no other structure of this formula, so none was compared."], "structure": {"cell": {"a": 4.205, "c": 10.715}, "sites": [["Y", "2g", 0, 0.5, 0.2408], ["Cu", "1a", 0, 0, 0], ["Au", "1b", 0.5, 0.5, 0], ["Au", "2g", 0, 0.5, 0.6403], ["Ga", "1c", 0.5, 0.5, 0.5], ["Ga", "1d", 0, 0, 0.5], ["Ga", "2g", 0, 0.5, 0.8716]], "relaxed_in": "r²SCAN", "before_relaxation": {"source": "a calculated one from the Alexandria database", "space_group": "P-4m2", "cell": {"a": 4.207, "c": 11.027}, "sites": [["Y", "2g", 0, 0.5, 0.239], ["Cu", "1a", 0, 0, 0], ["Au", "1b", 0.5, 0.5, 0], ["Au", "2g", 0, 0.5, 0.6434], ["Ga", "1c", 0.5, 0.5, 0.5], ["Ga", "1d", 0, 0, 0.5], ["Ga", "2g", 0, 0.5, 0.8708]]}}, "values": {"formation_energy_eV_per_atom": -0.628, "energy_above_hull_meV_per_atom": 11, "cohesive_energy_eV_per_atom": 4.0, "band_gap_eV": 0.0, "states_at_fermi_level_per_eV_per_atom": 0.42, "unenhanced_sommerfeld_coefficient_mJ_per_K2_per_mol_of_atoms": 0.98, "density_g_per_cm3": 9.74, "volume_Å3_per_atom": 18.94, "magnetic_order": "none", "formation_energy_with_spin_orbit_eV_per_atom": -0.652, "band_gap_with_spin_orbit_eV": 0.0, "states_at_fermi_level_with_spin_orbit_per_eV_per_atom": 0.41, "dimensions_of_bonding": 3, "is_polar": false, "nearest_neighbours_Å": {"Au–Ga": 2.48, "Cu–Ga": 2.51, "Y–Ga": 3.21}, "neighbours": {"Y": "8 Ga (4 at 3.21 and 4 at 3.48 Å), 6 Au (4 at 3.23 and 2 at 3.33 Å) and 2 Cu at 3.33 Å", "Cu": "4 Ga at 2.51 Å, 4 Au at 2.97 Å and 4 Y at 3.33 Å [distorted cuboctahedron]", "Au1": "4 Ga at 2.51 Å, 4 Cu at 2.97 Å and 4 Y at 3.33 Å [distorted cuboctahedron]", "Au2": "5 Ga (1 at 2.48 and 4 at 2.58 Å) and 4 Y at 3.23 Å", "Ga1 and Ga2": "4 Au at 2.58 Å, 4 Ga at 2.97 Å and 4 Y at 3.48 Å [distorted cuboctahedron]", "Ga3": "3 Au (1 at 2.48 and 2 at 2.51 Å), 2 Cu at 2.51 Å and 4 Y at 3.21 Å"}, "lowest_mixture_of_other_formulas": [{"formula": "YAu2Ga2", "space_group": "P4/nmm", "share_of_atoms": 0.583, "formation_energy_eV_per_atom": -0.667, "structure_is_from": "OQMD"}, {"formula": "YCu6Ga6", "space_group": "Immm", "share_of_atoms": 0.217, "formation_energy_eV_per_atom": -0.304, "structure_is_by_analogy": true}, {"formula": "YAuGa", "space_group": "Imm2", "share_of_atoms": 0.2, "formation_energy_eV_per_atom": -0.921, "structure_is_by_analogy": true}], "energy_above_that_mixture_meV_per_atom": 11}, "notes_on_the_results": {"notes": ["No lower state came from starting with parallel or opposed spins."]}, "run_times": {"relaxation_and_ground_state": ["The learned potential PET-MAD, first guess at the structure, which DFT may not use (10 atoms): 10 s on 4 vCPUs (AMD EPYC).", "Our DFT code, r²SCAN single point, 8 runs (10 atoms): from 14 s (216 k-points, light settings) to 30 s (196 k-points, spin-polarised, light settings) on 4 vCPUs (AMD EPYC), summing to 2.9 min.", "Our DFT code, r²SCAN single point, 4 runs (20 atoms, spin-polarised, light settings): from 19 s (98 k-points) to 28 s (108 k-points) on 16 vCPUs (AMD EPYC), summing to 87 s.", "Our DFT code, r²SCAN relaxation (10 atoms, 196 k-points, 5 steps): 25 s on 4 vCPUs (AMD EPYC).", "Our DFT code, r²SCAN single point with band energies (10 atoms, 256 k-points, bands at 115 k-points): 14 s on 16 vCPUs (AMD EPYC).", "Our DFT code, r²SCAN single point with density of states (10 atoms, 147 k-points, 1,176-point k-mesh for the density of states): 49 s on 4 vCPUs (AMD EPYC).", "Our DFT code, r²SCAN+SOC single point with density of states (10 atoms, 147 k-points, 1,176-point k-mesh for the density of states): 40 s on 16 vCPUs (AMD EPYC).", "Together these used 55 vCPU-minutes."]}}